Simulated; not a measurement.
{"formula": "InMoO4", "space_group": "P2_1/c", "property": "surface energy and band edges", "of": {"face": "(0 0 1)", "termination": "O, with O at 0.15 Å and Mo at 0.30 Å beneath it as cut"}, "method": {"name": "r²SCAN+U (U = 2.7 eV on Mo) on a slab, with HSE06 for the band edges that are marked so", "program": "dft", "known_error": "Magnets with a gap are untested, and on ten faces of other crystals ionisation energies were on average 0.8 eV too low in r²SCAN and 0.4 eV off in HSE06, and up to 1.7 and 1.1 too low. No slab in those tests had a U."}, "notes": ["The slab was started in the crystal's magnetic order, and no other was tried at the face.", "The moments are sizes, for each element's outermost atoms, however deep those lie. Each is within a sphere whose radius is about 0.4 of its atom's shortest bond, so a change in that bond at the face changes the value by that alone.", "The cut breaks 10.2 In–O (2.12 to 2.21 Å) and 10.2 Mo–O (2.11 to 2.17 Å) bonds per nm², for the two new faces together.", "The slab is bare and stoichiometric. A learned potential (PET-OMat) chose its cut and starting positions, from which r²SCAN+U relaxed it, with its middle held. A reconstruction may have been missed.", "The remaining notes are on the crystal's structure and ground state.", "The gap in r²SCAN+U may be too narrow, but a U on Mo or W can also open a gap in a crystal that is really a metal.", "r²SCAN+U can choose the wrong magnetic order, or give one to a crystal that really has none.", "A U can give moments to a compound with one d electron that really has none, as it does the metal SrVO₃, and VO₂, whose ions really pair."], "caution": "Some of these results are doubtful; see the notes after them.", "values": {"surface_energy_J_per_m2": 0.92, "ionisation_energy_eV": 6.47, "electron_affinity_eV": 5.12, "ionisation_energy_hse06_eV": 6.52, "electron_affinity_hse06_eV": 4.82, "gap_at_face_eV": 1.35, "tensile_surface_stress_averaged_over_directions_N_per_m": 0.3, "outer_atoms_move_out_from_slab_middle_A": {"O": 0.06}, "moment_within_spheres_of_topmost_atoms_μB": {"Mo": 0.0}, "their_moment_within_spheres_in_the_crystal_μB": {"Mo": 0.53}}, "structure": {"cell": {"a": 7.453, "b": 5.256, "c": 7.497, "beta": 101.06}, "sites": [["In", "4e", 0.1613, 0.2385, 0.3469], ["Mo", "4e", 0.3291, 0.748, 0.6679], ["O", "4e", 0.1026, 0.5738, 0.1884], ["O", "4e", 0.1954, 0.0547, 0.091], ["O", "4e", 0.3103, 0.6071, 0.9275], ["O", "4e", 0.4429, 0.1006, 0.7916]], "relaxed_in": "r²SCAN+U (U = 2.7 eV on Mo)", "starting_structure": "a calculated one from the Alexandria database", "slab": {"atoms": 72, "thickness_A": 22.1, "surface_cell": {"a": 5.26, "b": 7.45, "gamma": 90.0}}}, "ground_state": {"method": "r²SCAN+U", "program": "dft", "energy_above_hull_meV_per_atom": 26, "magnetic_order": "ferromagnetic"}, "notes_on_the_results": {"notes": ["Relaxing moves O atoms by up to 1.5 Å, so the values are of a face that has rearranged, and may no longer end as it was cut.", "In HSE06 the crystal and the slab may have their open shells in different states, so its band edges are less sure.", "In the slab's middle, the orbitals that have a U started from the crystal's own filling. Near its faces they went on from a thinner slab's, which had started from that too. The free atoms were slightly shaken. Some or all of the outer Mo ions ended in another filling than the crystal's. The outer ions' other fillings weren't searched, and one may lie lower.", "The remaining notes are on the crystal's structure and ground state.", "Another structure of this formula, one from Alexandria in space group Cmmm, lies 18 meV per atom below the crystal."]}, "run_times": {"this_property": ["The learned potential PET-OMat, first guess at the structure, which DFT may not use (24 atoms): 9 s on 4 vCPUs (AMD EPYC).", "The learned potential PET-OMat, screening and relaxations of candidate slabs, 4 runs: from 3.0 min (at most 96 atoms, 1 face) to 13 min (at most 96 atoms, 14 faces) on 16 vCPUs (AMD EPYC), summing to 27 min.", "r²SCAN+U relaxation in a fixed cell, 8 runs (spin-polarised): from 33 s (24 atoms, 64 k-points, 6 steps) to 2.9 min (96 atoms, 4 k-points, cell with vacuum, 8 steps) on 16 vCPUs (AMD EPYC), summing to 14 min.", "r²SCAN+U single point, 10 runs (spin-polarised): from 8 s (24 atoms, 48 k-points) to 2.1 min (96 atoms, 8 k-points, cell with vacuum) on 16 vCPUs (AMD EPYC), summing to 6.8 min.", "r²SCAN+U single point with band energies, 2 runs (72 atoms, 12 k-points, bands at 29 k-points, spin-polarised, cell with vacuum): 2.2 to 3.0 min each on 16 vCPUs (AMD EPYC).", "r²SCAN+U single point with band energies (24 atoms, 24 k-points, bands at 1 k-point, spin-polarised): 25 s on 4 vCPUs (Intel Xeon).", "HSE06 single point with band energies, 2 runs (24 atoms, 24 k-points, bands at 4 k-points, spin-polarised): 55 to 68 s each on 16 vCPUs (AMD EPYC).", "PBEsol+U single point, 2 runs (24 atoms, 12 k-points, spin-polarised): 10 s each on 4 vCPUs (AMD EPYC).", "PBEsol+U search for the lowest filling of the orbitals (24 atoms, 12 k-points, spin-polarised, light settings): 1.8 min on 4 vCPUs (AMD EPYC).", "HSE06 single point, 2 runs (48 atoms, 6 k-points, spin-polarised, cell with vacuum): 30 to 33 min each on 16 vCPUs (AMD EPYC).", "Together these used 32 vCPU-hours.", "These runs were for 3 cuts of its faces together."]}}